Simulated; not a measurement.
{"formula": "Rb2ZnSbH", "space_group": "P2_1/m", "property": "effective masses", "method": {"name": "r²SCAN+rVV10 without spin–orbit coupling or phonons, as the bare bands' conductivity masses, averaged over each edge's carriers at 300 K", "program": "The DFT code and BoltzTraP2 26.3.1", "known_error": "In our tests against HSE06 with spin–orbit coupling, r²SCAN's mean masses were 8% off for the electrons of 12 semiconductors and 13% off for the holes of nine, which were mostly too light."}, "notes": ["A carrier's mass is the harmonic mean over directions.", "The distance to the next band is the least at one k-point, among the states within 0.1 eV of the edge.", "Spin–orbit coupling on its heavy atoms can change the masses markedly.", "Coordinates of k are in the reciprocal axes of the conventional cell.", "The remaining notes are on the crystal's structure and ground state.", "The gap in r²SCAN+rVV10 is typically 20 to 30% too narrow, by our tests."], "structure": {"cell": {"a": 7.315, "b": 4.475, "c": 10.129, "beta": 108.95}, "sites": [["Rb", "2e", 0.1963, 0.25, 0.4029], ["Rb", "2e", 0.2147, 0.25, 0.9585], ["Zn", "2e", 0.5479, 0.25, 0.7622], ["Sb", "2e", 0.645, 0.25, 0.2846], ["H", "2e", 0.7902, 0.25, 0.8267]], "relaxed_in": "r²SCAN+rVV10", "starting_structure": "a calculated one from the Alexandria database"}, "values": {"electron_mass_mₑ": 0.66, "electron_masses_by_direction_mₑ": {"along b": 0.56, "at 9° from [10−1]": 0.68, "at 10° from [101]": 0.74}, "electron_density_of_states_mass_mₑ": 1.5, "effective_density_of_conduction_states_at_300_K_per_cm3": 4.4e+19, "conduction_bottom_at": "near k = (0.2, 0, 0.2)", "distance_to_the_next_conduction_band_eV": 0.1, "hole_mass_mₑ": 1.1, "hole_masses_by_direction_mₑ": {"along b": 0.41, "along c": 3.7, "normal to the bc plane": 26}, "hole_density_of_states_mass_mₑ": 6.5, "effective_density_of_valence_states_at_300_K_per_cm3": 4.2e+20, "valence_top_at": "near k = (0.48, 0.41, −0.05)", "distance_to_the_next_valence_band_eV": 0.0}, "ground_state": {"method": "r²SCAN+rVV10", "program": "dft", "energy_above_hull_meV_per_atom": 26, "magnetic_order": "none"}, "run_times": {"this_property": ["r²SCAN+rVV10 single point with band energies, 6 runs (10 atoms, 36 k-points): from 11 s (bands at 56 k-points) to 21 s (bands at 320 k-points) on 16 vCPUs, summing to 88 s.", "r²SCAN+rVV10 single point with band energies (10 atoms, 36 k-points, bands at 2 k-points): 9 s on 4 vCPUs (Intel Xeon).", "BoltzTraP2, band interpolation and Boltzmann transport (10 atoms, 8 bands, 794 irreducible k-points): 25 s on 4 vCPUs (Intel Xeon).", "Together these used 26 vCPU-minutes."]}}